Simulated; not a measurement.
{"formula": "RaSbO2At", "space_group": "Cmcm", "property": "electric field gradients and quadrupole couplings", "method": {"name": "r²SCAN+rVV10", "program": "dft", "known_error": "In our tests on 74 crystals, 83 quadrupole couplings of various elements lay typically 10% from the measured ones, and within 25% four times in five, though small ones can be far off."}, "notes": ["The gradients are for atoms at rest. Vzz is the tensor's principal value of largest size. A coupling is the size of eQVzz/h, for the isotope's tabulated quadrupole moment Q (Stone, IAEA, INDC(NDS)-0833, 2021).", "Spin–orbit coupling is left out, which can move the gradients at and beside Sb and At. In our tests it moved some heavy elements' by next to nothing, and Bi's in Bi₂Se₃ by over half.", "We haven't compared a gradient at Ra and At with measurement, so the known error doesn't cover it.", "The remaining notes are on the crystal's structure and ground state.", "Nearly all the compounds of At and Ra from which the hull is built are copies of like elements' compounds, so a missing competing phase is likelier than usual.", "Spin–orbit coupling, left out unless a result names it, is strong in At. In our r²SCAN tests it raised four astatides' formation energies by 0.2 eV per At atom, lowered KAtF₄'s by as much, and narrowed the astatides' gaps by up to 0.9 eV.", "The gap in r²SCAN+rVV10 is typically 20 to 30% too narrow, by our tests.", "With spin–orbit coupling a gap in r²SCAN+rVV10 is usually too narrow, so it needn't be nearer the real one than the gap without."], "structure": {"cell": {"a": 6.192, "b": 15.174, "c": 5.662}, "sites": [["Ra", "4c", 0, 0.1052, 0.25], ["Sb", "4c", 0, 0.4415, 0.25], ["O", "8e", 0.2928, 0, 0], ["At", "4c", 0, 0.7459, 0.25]], "relaxed_in": "r²SCAN+rVV10", "starting_structure": "a guess, made by putting other elements into another crystal's structure, with its cell estimated from like compounds, by learned potentials and a fit to DFT's volumes"}, "values": {"sites": {"Ra": {"Vzz_1e21_V_per_m2": -10.3, "asymmetry": 0.59}, "Sb": {"Vzz_1e21_V_per_m2": -25.9, "asymmetry": 0.33, "Vzz_axis": "along b", "isotope": "121Sb", "quadrupole_coupling_size_MHz": 340, "highest_NQR_line_MHz": 99.8}, "O": {"Vzz_1e21_V_per_m2": 6.71, "asymmetry": 0.69, "isotope": "17O", "quadrupole_coupling_size_MHz": 4.15, "highest_NQR_line_MHz": 1.16}, "At": {"Vzz_1e21_V_per_m2": 25.7, "asymmetry": 0.17}}}, "ground_state": {"method": "r²SCAN+rVV10", "program": "dft", "energy_above_hull_meV_per_atom": 0, "magnetic_order": "none"}, "notes_on_the_results": {"notes": ["By Löwdin's projections, Sb's p orbital along the axis of Vzz holds 0.88 electrons, and the two across it 0.54 each on average. These counts move charge from anions to cations, so they compare only between sites with like neighbours, and to about 0.03 electron. In our tests such counts followed large changes of a gradient, but not always those of about 10%."]}, "run_times": {"this_property": ["r²SCAN+rVV10 single point with electric field gradients (10 atoms, 160 k-points): 43 s on 4 vCPUs (Intel Xeon).", "r²SCAN+rVV10 single point (10 atoms, 160 k-points): 88 s on 4 vCPUs (Intel Xeon).", "Together these used 8.7 vCPU-minutes."]}}